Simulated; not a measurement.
{"formula": "Tl2BaSnSe4", "space_group": "I-42m", "property": "electric field gradients and quadrupole couplings", "method": {"name": "r²SCAN+rVV10", "program": "dft", "known_error": "In our tests on 74 crystals, 83 quadrupole couplings of various elements lay typically 10% from the measured ones, and within 25% four times in five, though small ones can be far off."}, "notes": ["The gradients are for atoms at rest. Vzz is the tensor's principal value of largest size. A coupling is the size of eQVzz/h, for the isotope's tabulated quadrupole moment Q (Stone, IAEA, INDC(NDS)-0833, 2021).", "Spin–orbit coupling is left out, which can move the gradients at and beside Tl and Sn. In our tests it moved some heavy elements' by next to nothing, and Bi's in Bi₂Se₃ by over half.", "We haven't compared a gradient at Tl with measurement, so the known error doesn't cover it.", "The remaining notes are on the crystal's structure and ground state.", "Without spin–orbit coupling, a narrow gap in r²SCAN+rVV10 of a compound of Sb, Te, Hg or Tl can be too wide as well as too narrow.", "With spin–orbit coupling a gap in r²SCAN+rVV10 is usually too narrow, so it needn't be nearer the real one than the gap without."], "values": {"sites": {"Tl": {"Vzz_1e21_V_per_m2": -12.5, "asymmetry": 0.02}, "Ba": {"Vzz_1e21_V_per_m2": -10.4, "asymmetry": 0.0, "Vzz_axis": "along c", "isotope": "137Ba", "quadrupole_coupling_size_MHz": 59.1, "highest_NQR_line_MHz": 29.5}, "Sn": {"Vzz_1e21_V_per_m2": 0.34, "asymmetry": 0.0}, "Se": {"Vzz_1e21_V_per_m2": 29.7, "asymmetry": 0.07}}}, "structure": {"cell": {"a": 7.812, "c": 7.887}, "sites": [["Tl", "4c", 0, 0.5, 0], ["Ba", "2a", 0, 0, 0], ["Sn", "2b", 0, 0, 0.5], ["Se", "8i", 0.1891, 0.1891, 0.3116]], "relaxed_in": "r²SCAN+rVV10", "starting_structure": "a calculated one, made by putting other elements into a structure from the Materials Project or the Crystallography Open Database and relaxing it with the learned potential PET-OMat"}, "ground_state": {"method": "r²SCAN+rVV10", "program": "dft", "energy_above_hull_meV_per_atom": 12, "magnetic_order": "none"}, "run_times": {"this_property": ["r²SCAN+rVV10 single point with electric field gradients (8 atoms, 192 k-points): 27 s on 4 vCPUs (Intel Xeon)."]}}